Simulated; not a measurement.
{"formula": "Ra2OAtF", "space_group": "C2/m", "property": "spin–orbit splittings at the band edges", "method": {"name": "r²SCAN with spin–orbit coupling", "program": "dft", "known_error": "In our tests on 11 semiconductors with no atom heavier than tellurium, r²SCAN's split-off energies were typically 5% under the measured ones (in Carrier and Wei, arXiv:cond-mat/0403409), while its gaps are usually too narrow, and its spin splittings have had only one test against measurement (Sakano et al., arXiv:1205.3005)."}, "notes": ["The bands, and so the gap, were made self-consistent with spin–orbit coupling, with no atom moved.", "The crystal has an inversion, which with time reversal keeps every level twofold, so no band's spins are split.", "Coordinates of k are in the reciprocal axes of the conventional cell.", "The remaining notes are on the crystal's structure and ground state.", "Nearly all the compounds of At and Ra from which the hull is built are copies of like elements' compounds, so a missing competing phase is likelier than usual.", "Spin–orbit coupling, left out unless a result names it, is strong in At. In our r²SCAN tests it raised four astatides' formation energies by 0.2 eV per At atom, lowered KAtF₄'s by as much, and narrowed the astatides' gaps by up to 0.9 eV.", "The gap in r²SCAN+rVV10 is typically 20 to 30% too narrow, by our tests."], "values": {"r²SCAN_gap_without_the_coupling_eV": 2.72, "r²SCAN_gap_with_the_coupling_eV": 2.63, "valence_top_at": "zone-boundary point k = (0, 0, 0.5)", "conduction_bottom_at": "Γ", "valence_spin_splitting_meV": 0, "valence_spin_splitting_coefficient_α_eV_Å": 0, "conduction_spin_splitting_meV": 0, "conduction_spin_splitting_coefficient_α_eV_Å": 0}, "structure": {"cell": {"a": 14.648, "b": 4.484, "c": 11.033, "beta": 119.41}, "sites": [["Ra", "4i", 0.0345, 0, 0.3002], ["Ra", "4i", 0.349, 0, 0.9406], ["O", "4i", 0.469, 0, 0.8265], ["At", "4i", 0.3294, 0, 0.3664], ["F", "4i", 0.1534, 0, 0.9311]], "relaxed_in": "r²SCAN+rVV10", "starting_structure": "a guess, made by putting other elements into another crystal's structure, with its cell estimated from like compounds, by learned potentials and a fit to DFT's volumes"}, "ground_state": {"method": "r²SCAN+rVV10", "program": "dft", "energy_above_hull_meV_per_atom": 0, "magnetic_order": "none"}, "notes_on_the_results": {"notes": ["Without the coupling, neither edge is a threefold level that lies clear of the other bands, so no split-off energy is given."]}, "run_times": {"this_property": ["r²SCAN single point, 2 runs (10 atoms): 20 s (30 k-points) and 47 s (120 k-points) on 4 vCPUs (Intel Xeon).", "r²SCAN single point with band energies (10 atoms, 30 k-points, bands at 87 k-points): 8 s on 16 vCPUs (AMD EPYC).", "r²SCAN single point with band energies (10 atoms, 30 k-points, bands at 28 k-points): 44 s on 4 vCPUs (Intel Xeon).", "r²SCAN+SOC single point with band energies (10 atoms, 30 k-points, with a search for the band edges over many further k-points): 3.8 min on 16 vCPUs (AMD EPYC).", "Together these used 70 vCPU-minutes."]}}